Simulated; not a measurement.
{"formula": "V2AlC", "space_group": "R-3m", "property": "Bader charges", "method": {"name": "r²SCAN, with Bader's analysis of the density", "program": "our DFT code", "known_error": "In our tests on over 100 crystals, our DFT code's and VASP's mean charges of an element differed by 0.01 e in the median, and by about 0.3 e at most, in perchlorates, where our DFT code's match a calculation with all the electrons."}, "notes": ["A Bader charge is not an oxidation state: in a salt it's usually smaller, and in an alloy it also counts how the atoms share the space.", "Our own script averages the atoms' charges, and gives any maximum of the density on a bond between two like atoms of a non-metal or metalloid to those atoms.", "Electrons between the atoms, as in an electride, count as an atom's unless the density has a maximum there."], "caution": "The crystal's structure or ground state is in some doubt; see the notes after the results.", "values": {"mean_charges_e": {"V": 1.02, "Al": -0.24, "C": -1.8}, "mean_basin_volumes_Å3": {"V": 10.5, "Al": 17.0, "C": 10.4}}, "structure": {"cell": {"a": 2.889, "c": 20.07}, "sites": [["V", "6c", 0, 0, 0.2223], ["Al", "3a", 0, 0, 0], ["C", "3b", 0, 0, 0.5]], "relaxed_in": "r²SCAN", "starting_structure": "a calculated one from the Alexandria database"}, "ground_state": {"method": "r²SCAN", "program": "our DFT code", "energy_above_hull_meV_per_atom": 95, "magnetic_order": "antiferromagnetic", "kind_of_order_is_decided_in_this_method": false}, "notes_on_the_results": {"notes": ["The remaining notes are on the crystal's structure and ground state.", "The crystal lies 95 meV per atom above another structure of this formula, one from the Materials Project in space group P6_3/mmc.", "The magnetic order is undecided, since the lowest states are too close to rank with confidence. DFT often gives a metal weak moments that the real one lacks, so this one's may not be real."]}, "run_times": {"this_property": ["Our DFT code, r²SCAN single point with Bader charges (8 atoms, 2,888 k-points, spin-polarised): 53 s on 16 vCPUs (AMD EPYC)."]}}